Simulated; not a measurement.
{"formula": "Y3ScSb4", "space_group": "Cmmm", "property": "optical response and colour of a metal", "method": {"name": "r²SCAN+rVV10", "program": "dft", "known_error": "In our tests on 21 metals, its reflectance near 633 nm missed the measured one by 4 percentage points in the median, but by 19 to 28 in copper, TiN and AuAl₂, and in an earlier test by 38 in VN."}, "notes": ["The spectrum is that of independent particles, without local fields or spin–orbit coupling. The free electrons' damping isn't calculated, but taken as 0.1 eV. The transitions between bands are smeared by 0.1 eV, and their lifetimes, which would smooth peaks and dips, are left out.", "A reflectance is a flat surface's at normal incidence, and the colour is that of its mirror reflection in daylight. They and ε are means over polarisations. The film is free-standing and has that mean ε, and the sunlight is AM1.5G. The sphere is far smaller than the wavelength, and a value for a range is a mean over photon energy.", "The lowest plasmon is taken as the first energy at which ε₁ rises through zero with an ε₂ under 2, or under 5 if that zero is sharp. The strongest peak of energy loss can lie far higher. Over 8 eV ε₁ often grazes zero, so the plasmon can be many eV wide, and another zero could have counted. Its energy hasn't been tested against measurement."], "values": {"unscreened_plasma_energy_of_free_electrons_eV": 2.27, "polarisation_of_plasmon_and_onset": "none, as they are those of the mean ε", "lowest_plasmon_eV": 15.12, "interband_onset_eV": null, "reflectance_percent": {"450 nm": 39, "550 nm": 40, "633 nm": 41, "650 nm": 41}, "permittivity_at_633_nm": {"ε1": 7.9, "ε2": 13}, "interband_ε2": {"0.5 eV": 3.1, "0.75 eV": 0.68, "1 eV": 11, "1.25 eV": 16, "1.5 eV": 15, "2 eV": 13, "3 eV": 12, "5 eV": 10}, "colour_CIELAB": {"L*": 70, "a*": 1, "b*": 1, "C*": 1}, "sunlight_absorbed_by_an_opaque_piece_percent": 59, "daylight_through_a_10_nm_film_percent": 34, "width_of_hyperbolic_range_eV": 0.0, "absorption_of_a_small_sphere_in_water_um2_per_um3": {"400 to 700 nm": 13, "700 to 1350 nm": 4.5}, "mean_interband_ε2_from_800_to_2500_nm": 9.1}, "structure": {"cell": {"a": 8.633, "b": 12.216, "c": 4.319}, "sites": [["Y", "2a", 0, 0, 0], ["Y", "4f", 0.25, 0.25, 0.5], ["Sc", "2b", 0.5, 0, 0], ["Sb", "4h", 0.2598, 0, 0.5], ["Sb", "4i", 0, 0.2549, 0]], "relaxed_in": "r²SCAN+rVV10", "starting_structure": "a calculated one from the Alexandria database"}, "ground_state": {"method": "r²SCAN+rVV10", "program": "dft", "energy_above_hull_meV_per_atom": 14, "magnetic_order": "none"}, "notes_on_the_results": {"notes": ["The free electrons' plasma energy is 2.27 eV (2.3 along a, 2.3 along b and 2.2 along c). The mean ε₁ first rises through zero at 0.57 eV, but with an ε₂ of 4.4 that is too damped to count as a plasmon. With such a loss a zero counts only if its width is under a fifth of its energy, and this one's width is 0.12 eV, which depends on the assumed damping. The lowest zero that is sharp, or has little loss, is the plasmon at 15.12 eV. By axis, the lowest plasmons are: none under 8 eV (a zero at 0.58 eV is too damped) along a, none under 8 eV (a zero at 0.57 eV is too damped) along b and 0.57 eV along c.", "Up to 8 eV, the mean ε₂ of the transitions between bands has local peaks of 16 at 1.3 eV and 7.5 at 6.9 eV. It is already over 1 at 0.3 eV, the lowest energy that is looked at, so no onset is given. A clear window, in which it stays under 1 just above the plasmon, is looked for only where the plasmon lies under 5 eV.", "Between 0.5 and 5 eV, a small sphere of it in water absorbs with its most prominent peak at 0.55 eV, where its cross-section for each volume is 10 μm² per μm³ and ε is −1.9 + 4.9i for the polarisation that absorbs most. By 5 eV that cross-section has risen further, to 51. The sphere's plasmon needs ε₁ near −3.5 and a small ε₂.", "From 4.77 eV to 4.88 eV, ε₁ is negative for one polarisation and positive for another. But to count as hyperbolic it has to be larger in size than ε₂ in both, and no such range is 0.05 eV wide. Within that stretch it comes nearest at 4.87 eV, where ε is 0.00 + 10i along a, 0.38 + 12i along b and −0.32 + 9.6i along c."]}, "run_times": {"this_property": ["r²SCAN+rVV10 single point with independent-particle optics (8 atoms, 250 k-points, 137 bands, k·p interpolation between the k-points): 2.0 min on 4 vCPUs (AMD EPYC)."]}}